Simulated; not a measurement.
{"formula": "Na2MoTe4O12", "space_group": "C2/c", "property": "refractive index and optical absorption", "method": {"name": "r²SCAN by independent particles, moved to HSE06's gap, without excitons, local fields, phonons or spin–orbit coupling", "program": "dft", "known_error": "In our tests on 54 crystals with direct gaps over 1.2 eV, it missed the refractive index measured below the gap by 3% on average, while Abbe numbers were about a quarter too high, and absorption near the edge was often only half the measured."}, "notes": ["If p, d or f levels of Te form a band edge, spin–orbit coupling mixes them, which can brighten a weak or forbidden transition, though not one that parity forbids, and can shrink the spread between polarisations.", "The onsets share the error of HSE06's gap. In our tests on 25 oxides of early transition metals to which it gave 2 to 4 eV, HSE06 missed the measured gap, mostly an edge of absorption, by 0.4 eV on average, and was usually too wide.", "Coordinates of k are in the reciprocal axes of the conventional cell.", "The remaining notes are on the crystal's structure and ground state.", "The gap in r²SCAN is typically 20 to 30% too narrow, by our tests."], "values": {"refractive_index_at_long_wavelengths": 2.11, "electronic_permittivity": 4.45, "refractive_index_at_589_nm": 2.19, "refractive_index_at_589_nm_by_polarisation": {"along b": 2.12, "at 11° from a": 2.18, "at 25° from c": 2.26}, "birefringence_at_long_wavelengths": 0.12, "birefringence_at_589_nm": 0.143, "abbe_number": 19, "onset_of_direct_absorption_at_1_per_μm_eV": 3.79, "onset_above_band_gap_eV": 0.1, "onset_of_direct_absorption_at_10_per_μm_eV": 3.97, "direct_absorption_at_589_nm_per_μm": 0, "efficiency_of_an_ideal_solar_cell_0.5_μm_thick_by_direct_absorption_percent": 0.3}, "structure": {"cell": {"a": 17.352, "b": 5.812, "c": 11.321, "beta": 104.97}, "sites": [["Na", "8f", 0.21, 0.2315, 0.2629], ["Mo", "4e", 0, 0.3359, 0.25], ["Te", "8f", 0.0958, 0.2229, 0.5952], ["Te", "8f", 0.1559, 0.3227, 0.9332], ["O", "8f", 0.0128, 0.3763, 0.6347], ["O", "8f", 0.0244, 0.1498, 0.1449], ["O", "8f", 0.1097, 0.3997, 0.3387], ["O", "8f", 0.1598, 0.1522, 0.7514], ["O", "8f", 0.1624, 0.4921, 0.5889], ["O", "8f", 0.2428, 0.0753, 0.073]], "relaxed_in": "r²SCAN", "starting_structure": "a measured one from the Crystallography Open Database"}, "ground_state": {"method": "r²SCAN", "program": "dft", "energy_above_hull_meV_per_atom": 0, "magnetic_order": "none"}, "notes_on_the_results": {"notes": ["Every transition is moved up by 0.87 eV, which makes the least direct gap 3.73 eV, as in HSE06. The band gap in HSE06 is 3.69 eV, and without phonons nothing is absorbed between the two.", "The transition across r²SCAN's least direct gap, at a point near k = (0, 0, 0.11), is weak: its Kane energy 2|p|²/m is 0.02 eV, as a mean over polarisations. The first transition at that point whose mean Kane energy is 1 eV or more lies 1.26 eV higher.", "Some polarisation reaches 1 per μm at 3.77 eV, and at 3.85 eV all of them do, a spread of 0.09 eV. The first polarisation lies along b and the last at 27° from c, 90° apart.", "Up to 11 eV, the mean ε₂, smoothed by 0.1 eV, has peaks of 2.0 at 4.1 eV, 6.0 at 5.9 eV and 5.6 at 7.5 eV."]}, "run_times": {"this_property": ["HSE06 single point with band energies (38 atoms, 25 k-points, bands at 8 k-points): 53 s on 32 vCPUs (AMD EPYC).", "r²SCAN single point with independent-particle optics (38 atoms, 36 k-points, 295 bands, k·p interpolation between the k-points): 60 s on 16 vCPUs (AMD EPYC).", "r²SCAN single point with independent-particle optics (38 atoms, 36 k-points, 1 k-point for the optics, 70 empty bands): 23 s on 16 vCPUs (AMD EPYC).", "Together these used 50 vCPU-minutes."]}}